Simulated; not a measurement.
{"formula": "Ti2PdCuGa2", "space_group": "P-6m2", "property": "electric field gradients and quadrupole couplings", "method": {"name": "r²SCAN", "program": "our DFT code", "known_error": "In our tests on 74 crystals, none a known magnet or with a U, 83 quadrupole couplings lay typically 10% from the measured ones, but small ones can be far off, and in four salts with nearly degenerate d orbitals Fe's Mössbauer splittings were mostly 1.6 to 3 times too large."}, "notes": ["The gradients are for atoms at rest. Vzz is the tensor's principal value of largest size. A coupling is the size of eQVzz/h, for the isotope's tabulated quadrupole moment Q (Stone, IAEA, INDC(NDS)-0833, 2021). A site's number counts its element's sites in the structure's order.", "The gradient at Pd is what is left of large parts that cancel. In our repeats of gradients over 0.3 × 10²¹ V/m² that passed our other checks, our DFT code's and VASP's sizes differed by over a quarter at 3 of 36 sites of Pd and 12 of 55 of Pt.", "The gradients are those of the magnetic state, whose order, uneven filling of the orbitals or slight distortion can give a site a gradient or an asymmetry that the structure's symmetry forbids. Where it makes a site's atoms differ, the largest is given. An NQR line leaves out the hyperfine field of that order, which would split it.", "The remaining notes are on the crystal's structure and ground state.", "r²SCAN can give a metal moments that are too large, or that the real one lacks, and can choose the wrong order."], "caution": "Some of these results are doubtful; see the notes after them.", "structure": {"cell": {"a": 4.276, "c": 5.657}, "sites": [["Ti", "2g", 0, 0, 0.2483], ["Pd", "1c", "1/3", "2/3", 0], ["Cu", "1f", "2/3", "1/3", 0.5], ["Ga", "1d", "1/3", "2/3", 0.5], ["Ga", "1e", "2/3", "1/3", 0]], "relaxed_in": "r²SCAN", "starting_structure": "a calculated one from the Open Quantum Materials Database"}, "values": {"sites": {"Ti": {"Vzz_1e21_V_per_m2": -5.73, "asymmetry": 0.0, "isotope": "49Ti", "quadrupole_coupling_size_MHz": 34.2, "highest_NQR_line_MHz": 7.33}, "Pd": {"Vzz_1e21_V_per_m2": 7.58, "asymmetry": 0.0, "isotope": "105Pd", "quadrupole_coupling_size_MHz": 121, "highest_NQR_line_MHz": 36.3}, "Cu": {"Vzz_1e21_V_per_m2": 2.36, "asymmetry": 0.0, "Vzz_axis": "along c", "isotope": "63Cu", "quadrupole_coupling_size_MHz": 12.5, "highest_NQR_line_MHz": 6.27}, "Ga1": {"Vzz_1e21_V_per_m2": 8.34, "asymmetry": 0.0, "isotope": "69Ga", "quadrupole_coupling_size_MHz": 34.5, "highest_NQR_line_MHz": 17.2}, "Ga2": {"Vzz_1e21_V_per_m2": 10.9, "asymmetry": 0.0, "isotope": "69Ga", "quadrupole_coupling_size_MHz": 45.0, "highest_NQR_line_MHz": 22.5}}}, "ground_state": {"method": "r²SCAN", "program": "our DFT code", "energy_above_hull_meV_per_atom": 16, "magnetic_order": "ferromagnetic", "kind_of_order_is_decided_in_this_method": false}, "notes_on_the_results": {"notes": ["By Löwdin's projections, Cu's d orbitals hold 9.66 electrons, and dxy + dx²−y² − (dxz + dyz)/2 − dz² is −0.04, with z along the axis of Vzz. These counts move charge from anions to cations, so they compare only between sites with like neighbours, and to about 0.03 electron. A positive imbalance makes Vzz more positive, but uneven p orbitals, which aren't counted, often outweigh it.", "At Ti, Pd, Ga1 and Ga2, a coarser mesh of k-points may change the gradient by up to a quarter, or by 0.04 × 10²¹ V/m² where it is small.", "The remaining notes are on the crystal's structure and ground state.", "The magnetic order is undecided, since the lowest states are too close to rank with confidence."]}, "run_times": {"this_property": ["Our DFT code, r²SCAN single point with electric field gradients (6 atoms, 5,415 k-points, spin-polarised): 78 s on 16 vCPUs (AMD EPYC).", "Our DFT code, r²SCAN single point with electric field gradients (6 atoms, 2,475 k-points, spin-polarised): 2.3 min on 4 vCPUs (AMD EPYC).", "Our DFT code, r²SCAN single point (6 atoms, 12×12×12 k-mesh, spin-polarised): 2.5 min on 4 vCPUs (AMD EPYC).", "Together these used 40 vCPU-minutes."]}}